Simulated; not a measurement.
{"formula": "ScHf3N", "space_group": "Pmn2_1", "property": "plasma frequency and Fermi velocity", "method": {"name": "r²SCAN", "program": "The DFT code and BoltzTraP2 26.3.1", "known_error": "In our tests on 28 metals, its plasma frequencies missed the measured ones by 13% in the median and were mostly too high, most of all in the magnets Fe and FeSn, at 1.7 and 2.6 times the measured."}, "notes": ["BoltzTraP2 interpolated the bands from 1280 irreducible k-points. The sums over the Fermi surface are at 300 K, without spin–orbit coupling. The plasma frequency is Drude's, unscreened. All electrons are taken to have one mean free path λ, which isn't calculated. Correlations that make electrons heavier are left out."], "structure": {"cell": {"a": 6.445, "b": 5.637, "c": 5.139}, "sites": [["Sc", "2a", 0, 0.1745, 0], ["Hf", "2a", 0, 0.8295, 0.5007], ["Hf", "4b", 0.2487, 0.3516, 0.5099], ["N", "2a", 0, 0.5098, 0.7538]], "relaxed_in": "r²SCAN", "starting_structure": "a calculated one from the Alexandria database"}, "values": {"plasma_frequency_eV": 1.92, "rms_fermi_velocity_1e5_m_per_s": 1.93, "resistivity_times_mean_free_path_1e-16_ohm_m2": 28.0, "lowest_plasma_frequency_eV": 1.5, "highest_plasma_frequency_eV": 2.27, "resistivity_times_mean_free_path_along_best_axis_1e-16_ohm_m2": 20.5, "resistivity_times_mean_free_path_along_worst_axis_1e-16_ohm_m2": 40.4}, "ground_state": {"method": "r²SCAN", "program": "dft", "energy_above_hull_meV_per_atom": 73, "magnetic_order": "none"}, "notes_on_the_results": {"notes": ["The plasma frequency is 2.27 eV along c, 1.90 along a and 1.50 along b, with a root mean square of 1.92. On their own k-mesh, these sums have 0.70 states per eV and atom at the Fermi level.", "The resistivity times λ is 20.5 × 10⁻¹⁶ Ω m² along c, 29.9 along a and 40.4 along b, with a harmonic mean of 28.0."]}, "run_times": {"this_property": ["r²SCAN single point with band energies, 7 runs (10 atoms, 240 k-points): from 18 s (bands at 84 k-points) to 2.4 min (bands at 1,280 k-points) on 16 vCPUs (AMD EPYC), summing to 5.7 min.", "BoltzTraP2, band interpolation and Boltzmann transport, 4 runs (10 atoms, 8 bands): from 4 s (84 irreducible k-points) to 13 s (1,280 irreducible k-points) on 4 vCPUs (AMD EPYC), summing to 26 s.", "Together these used 93 vCPU-minutes."]}}